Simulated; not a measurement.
{"formula": "LaRuGa6", "space_group": "P4/mmm", "property": "plasma frequency and Fermi velocity", "method": {"name": "r²SCAN", "program": "The DFT code and BoltzTraP2 26.3.1", "known_error": "In our tests on 28 metals, its plasma frequencies missed the measured ones by 13% in the median and were mostly too high, most of all in the magnets Fe and FeSn, at 1.7 and 2.6 times the measured."}, "notes": ["BoltzTraP2 interpolated the bands from 858 irreducible k-points. The sums over the Fermi surface are at 300 K, without spin–orbit coupling. The plasma frequency is Drude's, unscreened. All electrons are taken to have one mean free path λ, which isn't calculated. Correlations that make electrons heavier are left out."], "structure": {"cell": {"a": 4.291, "c": 8.18}, "sites": [["La", "1a", 0, 0, 0], ["Ru", "1b", 0, 0, 0.5], ["Ga", "2h", 0.5, 0.5, 0.1478], ["Ga", "4i", 0, 0.5, 0.3348]], "relaxed_in": "r²SCAN", "starting_structure": "a calculated one from the Open Quantum Materials Database"}, "values": {"plasma_frequency_eV": 4.89, "rms_fermi_velocity_1e5_m_per_s": 6.5, "resistivity_times_mean_free_path_1e-16_ohm_m2": 14.2, "lowest_plasma_frequency_eV": 4.32, "highest_plasma_frequency_eV": 5.15, "resistivity_times_mean_free_path_along_best_axis_1e-16_ohm_m2": 13.1, "resistivity_times_mean_free_path_along_worst_axis_1e-16_ohm_m2": 17.3}, "ground_state": {"method": "r²SCAN", "program": "dft", "energy_above_hull_meV_per_atom": 75, "magnetic_order": "none"}, "notes_on_the_results": {"notes": ["The plasma frequency is 5.15 eV in the ab plane and 4.32 along c, with a root mean square of 4.89. On their own k-mesh, these sums have 0.41 states per eV and atom at the Fermi level.", "The resistivity times λ is 13.1 × 10⁻¹⁶ Ω m² in the ab plane and 17.3 along c, with a harmonic mean of 14.2."]}, "run_times": {"this_property": ["r²SCAN single point with band energies, 2 runs (8 atoms, 294 k-points): 16 s (bands at 60 k-points) and 26 s (bands at 140 k-points) on 4 vCPUs (Intel Xeon).", "r²SCAN single point with band energies, 5 runs (8 atoms, 294 k-points): from 11 s (bands at 320 k-points) to 27 s (bands at 858 k-points) on 16 vCPUs (Intel Xeon), summing to 90 s.", "BoltzTraP2, band interpolation and Boltzmann transport, 4 runs (8 atoms, 4 bands): from 5 s (60 irreducible k-points) to 9 s (858 irreducible k-points) on 4 vCPUs (Intel Xeon), summing to 27 s.", "Together these used 29 vCPU-minutes."]}}